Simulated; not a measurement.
{"formula": "PdNb4S8", "space_group": "P6_3/mmc", "property": "electric field gradients and quadrupole couplings", "method": {"name": "r²SCAN", "program": "dft", "known_error": "In our tests on 74 crystals, 83 quadrupole couplings of various elements lay typically 10% from the measured ones, and within 25% four times in five, though small ones can be far off."}, "notes": ["The gradients are for atoms at rest. Vzz is the tensor's principal value of largest size. A coupling is the size of eQVzz/h, for the isotope's tabulated quadrupole moment Q (Stone, IAEA, INDC(NDS)-0833, 2021). A site's number counts its element's sites in the structure's order."], "caution": "Some of these results are doubtful; see the notes after them.", "structure": {"cell": {"a": 6.725, "c": 12.272}, "sites": [["Pd", "2a", 0, 0, 0], ["Nb", "2b", 0, 0, 0.25], ["Nb", "6h", 0.4924, 0.9848, 0.25], ["S", "4f", "1/3", "2/3", 0.1181], ["S", "12k", 0.1685, 0.337, 0.6261]], "relaxed_in": "r²SCAN", "starting_structure": "a guess, made by putting other elements into another crystal's structure, and relaxing or resizing it with learned potentials"}, "values": {"sites": {"Pd": {"Vzz_1e21_V_per_m2": null}, "Nb1": {"Vzz_1e21_V_per_m2": -1.27, "asymmetry": 0.0, "Vzz_axis": "along c", "isotope": "93Nb", "quadrupole_coupling_size_MHz": 9.86, "highest_NQR_line_MHz": 1.64}, "Nb2": {"Vzz_1e21_V_per_m2": -4.07, "asymmetry": 0.54, "Vzz_axis": "along c", "isotope": "93Nb", "quadrupole_coupling_size_MHz": 31.5, "highest_NQR_line_MHz": 5.12}, "S1": {"Vzz_1e21_V_per_m2": -2.18, "asymmetry": 0.0, "isotope": "33S", "quadrupole_coupling_size_MHz": 3.65, "highest_NQR_line_MHz": 1.83}, "S2": {"Vzz_1e21_V_per_m2": 5.67, "asymmetry": 0.41, "isotope": "33S", "quadrupole_coupling_size_MHz": 9.51, "highest_NQR_line_MHz": 4.88}}}, "ground_state": {"method": "r²SCAN", "program": "dft", "energy_above_hull_meV_per_atom": 0, "magnetic_order": "none"}, "notes_on_the_results": {"notes": ["In 10²¹ V/m², Vzz comes out as +1.38 (asymmetry 0.00) at Pd. That isn't given as a value, since it's what is left of large parts that cancel, on which our codes have disagreed.", "By Löwdin's projections, Nb1's d orbitals hold 4.11 electrons, and dxy + dx²−y² − (dxz + dyz)/2 − dz² is +0.11, with z along the axis of Vzz; Nb2's d orbitals hold 4.12 electrons, and dxy + dx²−y² − (dxz + dyz)/2 − dz² is +0.07, with z along the axis of Vzz. These counts move charge from anions to cations, so they compare only between sites with like neighbours, and to about 0.03 electron. A positive imbalance makes Vzz more positive, but uneven p orbitals, which aren't counted, often outweigh it.", "At S1 and S2, a coarser mesh of k-points may change the gradient by up to a quarter, or by 0.04 × 10²¹ V/m² where it is small."]}, "run_times": {"this_property": ["r²SCAN single point with electric field gradients, 2 runs (26 atoms): 10 s (144 k-points) and 14 s (320 k-points) on 16 vCPUs (AMD EPYC).", "r²SCAN single point (26 atoms, 256 k-points): 18 s on 16 vCPUs (AMD EPYC).", "Together these used 11 vCPU-minutes."]}}